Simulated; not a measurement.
{"step": "CCHCHC(C)O* → CCHCHCC* + O*", "face": "Rh(211)", "about": "Part of a network of reactions for the thermal atomic layer deposition of Rh on itself. The slab was cut from the crystal at rev-vdW-DF2's lattice (a = 3.811 Å), and is 8.4 Å thick, with its lowest 50% of atoms held. It has (111) terraces three atoms wide, between (100) steps. In rev-vdW-DF2's tests of this slab with Cl, CO and an adatom, a finer k-mesh than the energies' moved an energy of adsorption by up to 0.02 eV (1.3%), a wider cell (where the site was the same) by 0.006 eV (0.4%), and more held layers by 0.03 eV (1.7%), where the percentages are of those energies' mean size. The clean slab has no moment in rev-vdW-DF2, but r²SCAN+rVV10 has a magnetic state that is 2 meV an atom lower, which isn't used.", "method": "Plane-wave PAW DFT in our DFT code. rev-vdW-DF2 made the structures and vibrations, from starts that learned potentials proposed, and r²SCAN+rVV10, optB88-vdW and RPBE are single points on those structures. optB88-vdW is close kin to rev-vdW-DF2, so their agreement shows little, and RPBE has no dispersion, so it binds large fragments too weakly. A star marks what is adsorbed. Each fragment is alone in its cell on a clean face, where a film that grows is crowded and rough. Energies are electronic, with no zero-point energy unless they say so. The slab is Rh72, with its lowest 36 atoms held, in a cell of 1.07 nm² by 25 Å, with a dipole correction. Its k-mesh is 2×2 shifted for structures and 3×3 for energies, which are extrapolated from a Gaussian smearing of 0.2 eV. Each energy had a search for lower electronic states. rev-vdW-DF2's also tested for a magnet, and the other methods have spin only where it found one. Wavenumbers are with the slab held still, so by the reduced mass the stretch of a bond to one of its atoms is too low, by up to about half where that atom is much the lighter. Reactants and products are each at their lowest found, and apart, from runs that aren't among those timed here. Atoms count as bonded within 1.22 times the sum of their covalent radii plus 0.1 Å, and hollows of different stacking aren't told apart.", "search": "The learned potential PET-MAD began 18 scans and 40 guesses with the bonds half made, and refined the lowest, which it also tried at 24 other places. Another learned potential climbed from 32 copies of the lowest tops. DFT tried 3 of the lowest paths, and a lower one may exist. Moves between sites and conformers are taken to be faster than the step. One calculator jumped between all these structures, which is the likely cause of any warning on its trajectory's energy.", "known_errors": ["Against 15 barriers of small molecules on Ru, Rh, Ir and NiAl, derived from measurements (three are those of functionals that match molecular beams, one of them RPBE), the mean absolute error was 0.41 eV (46% of the mean size) in rev-vdW-DF2, 0.50 (55%) in r²SCAN+rVV10, 0.35 (39%) in optB88-vdW and 0.16 (18%) in RPBE. On average rev-vdW-DF2 put the 7 from the gas 0.56 eV (77%) too low, the 5 splittings on the surface 0.29 eV (31%) too low and the 3 recombinations 0.28 eV (22%) too high. In rev-vdW-DF2, 29 differences between them of over 0.2 eV (0.87 on average) were 58% off, and 86% had the right sign. So rev-vdW-DF2 missed our pass mark (0.2 eV and 25%, with differences under 50% off and 85% right in sign). RPBE met it. Trends between faces are barely tested. No measured case had a halogen, a precursor or a large ligand, or was on Mo or a silicide.", "A random 162 steps were searched again on PET-MAD alone, about three times as hard and from another seed. In rev-vdW-DF2 its top was over 0.1 eV lower (about 14% of a typical barrier) in 24, and that much higher in 11. Only 10 of the lower ones were converged saddles that lead to the products, and those were at most 0.5 eV lower.", "As a test of the program alone, VASP made r²SCAN+rVV10 single points on the same structures for 1099 steps of smaller fragments without spin. Its barriers differed from our DFT code's by a mean 0.004 eV (0.6% of their mean size), and by at most 0.03."], "outcome": "The top is a saddle that was converged on DFT's forces, with a negative curvature along its mode. DFT relaxations from its two sides gave the structures before and after it. Those could stop at 0.05 eV/Å, so either may be a shelf and no true minimum.", "top_above_the_reactants_eV": {"rev-vdW-DF2": 1.45, "r²SCAN+rVV10": 1.63, "optB88-vdW": 1.41, "RPBE": 1.49, "range": "0.22 eV, 15% of their mean size (0.22 eV without RPBE)"}, "reaction_energy_eV": {"rev-vdW-DF2": 0.11, "r²SCAN+rVV10": 0.14, "optB88-vdW": 0.12, "RPBE": 0.1, "range": "0.04 eV, 34% of their mean size (0.03 eV without RPBE)", "signs": "agree"}, "rates": {"about": "By transition-state theory, at kT/h over the highest in free energy of the top and the two sides, with no tunnelling, diffusion or count of equivalent paths. Where two fragments meet, a constant is per site, and is to be multiplied by both coverages. The adsorbate's atoms vibrate harmonically on a rigid slab, with imaginary modes and those under 50 cm⁻¹ raised to that, which understates the entropy of what is loosely bound.", "°C": [200, 300, 400], "forward": {"rev-vdW-DF2_zero_point_change_to_the_top_eV": -0.09, "rev-vdW-DF2_prefactor_over_the_top_at_300_°C_per_s": "1.2e+13", "log10_rate_constant_per_s": {"rev-vdW-DF2": [-1.5, 1.1, 3.0], "r²SCAN+rVV10": [-3.4, -0.5, 1.6], "optB88-vdW": [-1.0, 1.5, 3.3], "RPBE": [-1.9, 0.8, 2.7], "range": [2.4, 2.0, 1.7], "range_without_RPBE": [2.4, 2.0, 1.7]}}, "backward": {"rev-vdW-DF2_zero_point_change_to_the_top_eV": -0.04, "rev-vdW-DF2_prefactor_over_the_top_at_300_°C_per_s": "6.3e+12", "log10_rate_constant_per_s": {"rev-vdW-DF2": [-1.1, 1.4, 3.1], "r²SCAN+rVV10": [-2.8, 0.0, 1.9], "optB88-vdW": [-0.6, 1.8, 3.5], "RPBE": [-1.7, 0.9, 2.7], "range": [2.2, 1.8, 1.6], "range_without_RPBE": [2.2, 1.8, 1.6]}}}, "in_rev-vdW-DF2": {"apart": {"CCHCHC(C)O*": "C to 3 Rh (×2); C to 1 Rh (×2); C to 2 Rh; O to 1 Rh", "CCHCHCC*": "C to 3 Rh (×2); C to 2 Rh; C to 1 Rh", "O*": "O to 2 Rh"}, "along_the_path": {"before": {"eV_against_the_top_on_the_structures_mesh": -1.24, "parting_C6–O8_Å": 1.32, "bonded": "C to 3 Rh (×2); C to 1 Rh (×3); O to 1 Rh"}, "top": {"eV_against_the_top_on_the_structures_mesh": 0.0, "parting_C6–O8_Å": 2.01, "bonded": "C to 3 Rh (×2); C to 1 Rh; C to 2 Rh (×2); O to 2 Rh"}, "after": {"eV_against_the_top_on_the_structures_mesh": -0.58, "parting_C6–O8_Å": 3.01, "bonded": "C to 3 Rh (×2); C to 1 Rh (×2); C to 2 Rh; O to 2 Rh"}}, "at_the_top": {"bonds_to_the_slab_Å": {"C1–Rh(s)": [2.0, 2.0, 2.01], "C2–Rh(s)": [2.28], "C4–Rh(s)": [2.41, 2.5], "C6–Rh(s)": [2.14, 2.38], "C7–Rh(s)": [1.97, 2.03, 2.08], "O8–Rh(s)": [1.95, 2.01]}, "own_bonds_Å": {"C1–C2": 1.46, "C2–H3": 1.1, "C2–C4": 1.44, "C4–H5": 1.09, "C4–C6": 1.45, "C6–C7": 1.39}, "bader_charge_e": -1.31, "bader_charges_e": {"C1": -0.32, "C2": -0.06, "H3": 0.07, "C4": -0.06, "H5": 0.09, "C6": -0.04, "C7": -0.3, "O8": -0.7}, "work_function_eV": {"clean": 5.15, "with_it": 4.98}, "d_band_centre_of_the_bonded_atoms_when_clean_eV": -1.77, "largest_move_of_a_slab_atom_Å": 0.23, "wavenumbers_cm-1": "367i 196 230 267 315 329 363 412 431 442 480 504 560 708 714 817 901 1013 1104 1256 1275 1343 3022 3067", "structure_Å": "C1 0.00 0.00 0.26; C2 -0.76 -0.76 1.24; H3 -0.21 -1.37 1.97; C4 -2.13 -0.42 1.55; H5 -2.57 -0.77 2.49; C6 -2.77 0.69 0.88; C7 -2.25 1.84 0.29; O8 -4.72 0.69 1.35; Rh(s) -0.63 -0.74 -1.48; Rh(s) 1.81 0.12 -0.58; Rh(s) -0.33 1.83 -0.50; Rh(s) -1.95 -2.33 0.11; Rh(s) -4.14 -0.75 0.09; Rh(s) -2.78 1.00 -1.48; Rh(s) -2.43 3.60 -0.58; Rh(s) -6.18 1.07 0.12"}}, "run_times": ["a search for a fragment's poses with the learned potential PET-MAD (80 atoms): 796 s on 16 vCPUs (AMD EPYC).", "a search for a step's saddles with the learned potential PET-MAD (80 atoms): 1,590 s on 16 vCPUs (Intel Xeon).", "rev-vdW-DF2 search for a saddle and its ends in our DFT code, with the learned potential PET-MAD choosing the steps (80 atoms): 1,747 s on 16 vCPUs (Intel Xeon).", "rev-vdW-DF2 relaxation of a slab in our DFT code (72 atoms): 34 s on 16 vCPUs (AMD EPYC).", "rev-vdW-DF2 single point on a slab in our DFT code, with a search for lower electronic states, 3 runs (72 to 80 atoms): 25 to 659 s each on 16 vCPUs (AMD EPYC, Intel Xeon).", "r²SCAN+rVV10 single point on a slab in our DFT code, with a search for lower electronic states, 2 runs (72 to 80 atoms): 122 to 198 s each on 16 vCPUs (AMD EPYC, Intel Xeon).", "optB88-vdW single point on a slab in our DFT code, with a search for lower electronic states, 2 runs (72 to 80 atoms): 38 to 124 s each on 16 vCPUs (AMD EPYC, Intel Xeon).", "RPBE single point on a slab in our DFT code, with a search for lower electronic states, 2 runs (72 to 80 atoms): 29 to 46 s each on 16 vCPUs (AMD EPYC).", "searches for saddles and their ends with a learned potential, and not DFT (80 atoms): 31 s on one shared H100.", "rev-vdW-DF2 force constants of an adsorbate by finite differences in our DFT code, 2 runs (80 atoms): 391 to 1,624 s each on 16 vCPUs (AMD EPYC, Intel Xeon)."]}